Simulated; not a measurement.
{"formula": "BaYPd10", "space_group": "Pmmm", "property": "relaxed structure and formation energy", "method": {"name": "r²SCAN", "program": "dft", "known_error": "On alloys and other crystals with few anions or none in our tests, it missed measured formation enthalpies by 0.05 eV per atom and volumes by 1.5% on average. Its competing phases and elements may have used any of our builds. Put on one zero, their energies agreed within 0.13 meV per atom in nine of ten, but about one magnetic run in fifty ended in another state."}, "notes": ["A learned potential took the relaxation's first steps, and DFT finished it. No distortion of lower symmetry was looked for, except any that an order of spins or orbitals brings, so the crystal may be unstable against one.", "The hull is built from a list of measured and predicted phases of these elements, in the same method. Most of those were relaxed by a learned potential and then loosely by DFT, which in a few left the potential's cell as it was.", "In our tests the cohesive energies of 22 transition metals missed by 0.4 eV per atom on average, and a compound carries its elements' errors in proportion.", "The states at the Fermi level are averaged over about 0.1 eV.", "A label such as Pd1 counts that element's sites, in the structure's order.", "Our list of phases has no other structure of this formula, so none was compared."], "structure": {"cell": {"a": 4.458, "b": 5.346, "c": 9.333}, "sites": [["Ba", "1a", 0, 0, 0], ["Y", "1g", 0, 0.5, 0.5], ["Pd", "1d", 0.5, 0, 0.5], ["Pd", "1f", 0.5, 0.5, 0], ["Pd", "2q", 0, 0, 0.3448], ["Pd", "2r", 0, 0.5, 0.1868], ["Pd", "4v", 0.5, 0.2528, 0.258]], "relaxed_in": "r²SCAN", "before_relaxation": {"source": "a guess, made by putting other elements into a known structure and scaling its cell", "space_group": "Pmmm", "cell": {"a": 4.409, "b": 5.482, "c": 9.459}, "sites": [["Ba", "1a", 0, 0, 0], ["Y", "1g", 0, 0.5, 0.5], ["Pd", "1d", 0.5, 0, 0.5], ["Pd", "1f", 0.5, 0.5, 0], ["Pd", "2q", 0, 0, 0.3416], ["Pd", "2r", 0, 0.5, 0.1791], ["Pd", "4v", 0.5, 0.254, 0.2584]]}}, "values": {"formation_energy_eV_per_atom": -0.442, "energy_above_hull_meV_per_atom": 36, "cohesive_energy_eV_per_atom": 4.37, "band_gap_eV": 0.0, "states_at_fermi_level_per_eV_per_atom": 0.93, "unenhanced_sommerfeld_coefficient_mJ_per_K2_per_mol_of_atoms": 2.19, "density_g_per_cm3": 9.63, "volume_Å3_per_atom": 18.54, "magnetic_order": "none", "dimensions_of_bonding": 3, "is_polar": false, "nearest_neighbours_Å": {"Pd–Pd": 2.63, "Y–Pd": 2.92, "Ba–Pd": 3.19}, "neighbours": {"Ba": "18 Pd at 3.19 to 3.55 Å", "Y": "18 Pd (6 at 2.92 to 3.04 and 12 at 3.44 to 3.48 Å)", "Pd1": "8 Pd (4 at 2.63 and 4 at 2.66 Å) and 4 Y at 3.48 Å [icosahedron]", "Pd2": "8 Pd (4 at 2.75 and 4 at 2.83 Å) and 4 Ba at 3.48 Å [distorted icosahedron]", "Pd3": "9 Pd at 2.66 to 3.05 Å, 2 Y at 3.04 Å and 1 Ba at 3.22 Å", "Pd4": "8 Pd (4 at 2.68, 2 at 2.83 and 2 at 3.05 Å), 1 Y at 2.92 Å and 2 Ba at 3.19 Å", "Pd5": "8 Pd at 2.63 to 2.75 Å, 2 Y at 3.44 Å and 2 Ba at 3.55 Å [icosahedron]"}, "lowest_mixture_of_other_formulas": [{"formula": "BaPd5", "space_group": "P6/mmm", "share_of_atoms": 0.5, "formation_energy_eV_per_atom": -0.363, "structure_is_from": "the Materials Project"}, {"formula": "YPd7", "space_group": "Fm-3m", "share_of_atoms": 0.333, "formation_energy_eV_per_atom": -0.448, "structure_is_by_analogy": true}, {"formula": "YPd3", "space_group": "Pm-3m", "share_of_atoms": 0.167, "formation_energy_eV_per_atom": -0.883, "structure_is_from": "the Materials Project"}], "energy_above_that_mixture_meV_per_atom": 36}, "notes_on_the_results": {"notes": ["The formation energy is relative to bcc Ba, hcp Y (ferromagnetic in r²SCAN, unlike the real metal; the moments lower that metal by about 40 meV per Y atom) and fcc Pd (ferromagnetic in r²SCAN, unlike the real metal; the moments lower that metal by about 10 meV per Pd atom).", "No lower state came from starting with parallel or opposed spins."]}, "run_times": {"relaxation_and_ground_state": ["The learned potential PET-MAD, first guess at the structure, which DFT may not use (12 atoms): 10 s on 4 vCPUs (AMD EPYC).", "r²SCAN single point, 23 runs (12 atoms): from 33 s to 1.9 min (both of those: 144 k-points, spin-polarised, light settings) on 4 vCPUs (Intel Xeon), summing to 25 min.", "r²SCAN single point (12 atoms, 144 k-points, spin-polarised, light settings): 38 s on 16 vCPUs (Intel Xeon).", "r²SCAN relaxation (12 atoms, 180 k-points, 5 steps): 12 s on 16 vCPUs (AMD EPYC).", "r²SCAN single point with band energies (12 atoms, 210 k-points, bands at 195 k-points): 23 s on 16 vCPUs (Intel Xeon).", "Together these used 2.0 vCPU-hours."]}}